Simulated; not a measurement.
{"title": "C₃H₇* → H* + C₃H₆(g), at the two atoms of one dimer (Ge–C₃H₇ and Ge–H) on Ge(001)-2×1", "sort": "β-hydride elimination", "process": "epitaxy on Ge from the vapour, or its doping, pretreatment or contamination", "equation": "C₃H₇* → H* + C₃H₆(g)", "surface": "Ge(001)-2×1: rows of dimers, eight to a cell. It is clean but for the reacting site. The site is the two atoms of one dimer (Ge and Ge), of which the first bears C₃H₇ and the second H. In the equation, * marks a group on the surface.", "series": [{"series": "β-hydride elimination, as the reaction changes (crystal: Ge; face: (001)-2×1; cover of the other sites: none; site: the two atoms of one dimer; other atom's group: H)", "what_changes": "the reaction", "here": "C₃H₇* → H* + C₃H₆(g), at the two atoms of one dimer (Ge–C₃H₇ and Ge–H)"}, {"series": "β-hydride elimination, as the crystal changes (reaction: C₃H₇* → H* + C₃H₆(g); face: (001)-2×1; cover of the other sites: none; site: the two atoms of one dimer; other atom's group: H)", "what_changes": "the crystal", "here": "Ge, at the two atoms of one dimer (Ge–C₃H₇ and Ge–H)"}, {"series": "β-hydride elimination, as the cover of the other sites changes (reaction: C₃H₇* → H* + C₃H₆(g); crystal: Ge; face: (001)-2×1; other atom's group: H; at the two atoms of one dimer (Ge–C₃H₇ and Ge–H))", "what_changes": "the cover of the other sites", "here": "none"}], "method": {"slab": "The slab has 7 atomic layers, and was built at the bulk's r²SCAN+rVV10 lattice constants. Its lowest two layers are held, as is the underside's ending of H. The top's reconstruction and cover were chosen, and weren't tested against others. For this record DFT relaxed all but the 64 held atoms of the slab's 155 (Ge₁₁₂C₃H₄₀), in a periodic cell of 16.00 by 16.00 Å at 90° (2.56 nm²) that is 27.5 Å high.", "dft": "Plane-wave PAW DFT in our DFT code, with a cutoff of 510 eV (around which the plane waves fade out), the single k-point (0.25, 0.25), Gaussian smearing of 0.02 eV and a dipole correction. Each gas is one molecule in a box, at the same cutoff. Structures were converged on r²SCAN+rVV10's own forces, to 0.03 eV/Å unless a doubt says otherwise, by our optimiser, in which a learned potential only chooses the next point. Each energy is then a single point with a search for lower electronic states, magnetic ones included. The values in HSE06-D3(BJ), rev-vdW-DF2 and RPBE are such single points on r²SCAN+rVV10's structures, and not those methods' own minima or saddles. RPBE has no dispersion term, so can put a state that dispersion binds, as it does a large adsorbed molecule, far too high.", "search": "Paths were searched with the potential PET-MAD (PET-MAD-S 1.6, learned from r²SCAN without spin), with D3(BJ) added. From 4 choices of reacting atoms it relaxed 99 poses with the bonds half made, tried to climb from 11 of them to saddles, and drove the bonds from 10 other starts, and found 7 paths, repeats included. The choices were of these sorts: the group's β H atom goes to the Ge atom that bore the alkyl; the group's β H atom goes to a surface Ge atom that is two bonds from its site; the group's β H atom goes to a surface Ge atom that is three or more bonds from its site. 2 of the lowest paths were then tried in DFT. The record gives one that runs downhill from the gas if there is one, and otherwise the lowest, preferring those without side reactions. Each saddle has a negative curvature in DFT, and was followed down on both sides. A lower path, or another reaction altogether, may exist.", "zero_point_terms": "They are harmonic, from the vibrations of 18 atoms at and around the reacting bonds, with all the others held. Each is for r²SCAN+rVV10's own states, and needn't suit a method whose value is between others.", "warnings": "The optimiser's points go through the program's interface for dynamics, which can warn of a trajectory's energy whenever the search jumps to an unrelated structure. A real change of electronic state at a given structure shows against its single point, and is then listed as a doubt."}, "known_errors": ["Too few measurements were found to check this sort of step. Against 2 barriers to ethylene's leaving from ethyl groups on Si(001), with and without Ge, with zero-point terms added and the lowest of our mechanisms for each, r²SCAN+rVV10 was off by 0.06 eV on average (3% of their mean size), and too high in 1. On the same structures the error was 0.17 eV (9%) in HSE06-D3(BJ), 0.16 eV (8%) in rev-vdW-DF2, 0.59 eV (31%) in RPBE. Both references rest on desorption peaks with an assumed prefactor, and are uncertain by about 15%.", "In 94 random steps of this kind, a second search with two to four times the tries found a path more than 0.1 eV lower, or one with no barrier, in 6, where barriers averaged 1.0 eV. Six slower ones hadn't ended, and neither search can find a mechanism that wasn't among its routes.", "On our structures, mostly of non-metals, VASP's single points repeated 133 of r²SCAN+rVV10's barriers to 0.008 eV on average (1% of their mean size), and 159 reaction energies to 0.012 eV (1%). A finer k-mesh moved such values by under 0.01 eV on average (under 1%), and by 0.17 eV at most.", "Energies are electronic ones, extrapolated to no smearing, with no zero-point, thermal or entropy terms and no spin–orbit coupling. They hold for this slab and coverage, and the slab's size wasn't varied for this case."], "reacting_bonds": {"site_and_mechanism": "the group's β H atom goes to a surface Ge atom that is two bonds from its site", "bonds_to_form": ["H152–Ge15"], "bonds_to_break": ["C147–H152"], "bonds_free_to_break_or_stay": ["Ge11–C147", "Ge11–C146"]}, "outcome": "One saddle was found on the path. The path's largest rise is from the surface before the step to the products apart.", "values": [{"quantity": "barrier", "definition": "The energy of the saddle less that of the surface before the step. The path itself starts 0.07 eV above the latter, and no barrier between those two was calculated.", "eV": {"r²SCAN+rVV10": 1.59, "HSE06-D3(BJ)": 1.81, "rev-vdW-DF2": 1.52, "RPBE": 1.57}, "agreement": "The slab's 3 methods with dispersion span 0.29 eV, or 18% of r²SCAN+rVV10's value.", "zero_point_term_to_add_eV": {"r²SCAN+rVV10": -0.18}}, {"quantity": "reverse barrier", "definition": "The energy of the saddle less that of the path's end.", "eV": {"r²SCAN+rVV10": 0.54, "HSE06-D3(BJ)": 0.62, "rev-vdW-DF2": 0.48, "RPBE": 0.44}, "agreement": "The slab's 3 methods with dispersion span 0.14 eV, or 26% of r²SCAN+rVV10's value.", "zero_point_term_to_add_eV": {"r²SCAN+rVV10": -0.05}}, {"quantity": "largest rise", "definition": "Each method's own largest rise from one state to a later one, between the reactants and the products, among the states that it calculated. In r²SCAN+rVV10 it's from the surface before the step to the products apart.", "eV": {"r²SCAN+rVV10": 1.88, "HSE06-D3(BJ)": 2.03, "rev-vdW-DF2": 1.68, "RPBE": 1.57}, "agreement": "The slab's 3 methods with dispersion span 0.35 eV, or 19% of r²SCAN+rVV10's value.", "zero_point_term_to_add_eV": {"r²SCAN+rVV10": -0.19}}, {"quantity": "reaction energy", "definition": "The energy of the products apart less that of the surface before the step. It's negative where the step releases energy. The surface after was relaxed from this path's end, and may not be in its lowest form.", "eV": {"r²SCAN+rVV10": 1.88, "HSE06-D3(BJ)": 2.03, "rev-vdW-DF2": 1.68, "RPBE": 1.14}, "agreement": "The slab's 3 methods with dispersion agree on the sign, and span 0.35 eV, or 19% of r²SCAN+rVV10's value. RPBE, without dispersion, has the same sign as r²SCAN+rVV10.", "zero_point_term_to_add_eV": {"r²SCAN+rVV10": -0.19}}, {"quantity": "reaction energy to the lowest product found", "definition": "The same equation's energy, to the lowest product of a separate search over sites and conformers, which a learned potential proposed and DFT relaxed. No path to that product was calculated. This case's series take this value. Its route or site, before it relaxed: the group's β H atom goes to the Ge atom that bore the alkyl. In it Ge11 is bonded to H152, Ge23, Ge27 and Ge12; H152 is bonded to Ge11.", "eV": {"r²SCAN+rVV10": 1.54, "HSE06-D3(BJ)": 1.66, "rev-vdW-DF2": 1.4, "RPBE": 0.84}, "agreement": "The slab's 3 methods with dispersion agree on the sign, and span 0.26 eV, or 17% of r²SCAN+rVV10's value. RPBE, without dispersion, has the same sign as r²SCAN+rVV10."}, {"quantity": "reaction energy before anything leaves", "definition": "The energy of the path's end less that of the surface before the step.", "eV": {"r²SCAN+rVV10": 1.05, "HSE06-D3(BJ)": 1.19, "rev-vdW-DF2": 1.04, "RPBE": 1.12}, "agreement": "The slab's 3 methods with dispersion agree on the sign, and span 0.15 eV, or 14% of r²SCAN+rVV10's value. RPBE, without dispersion, has the same sign as r²SCAN+rVV10.", "zero_point_term_to_add_eV": {"r²SCAN+rVV10": -0.13}}, {"quantity": "desorption energy of what leaves", "definition": "The energy of the products apart less that of the path's end. It includes the surface's relaxation afterwards, and no barrier to it was searched for.", "eV": {"r²SCAN+rVV10": 0.83, "HSE06-D3(BJ)": 0.84, "rev-vdW-DF2": 0.63, "RPBE": 0.02}, "agreement": "The slab's 3 methods with dispersion agree on the sign, and span 0.21 eV, or 25% of r²SCAN+rVV10's value.", "zero_point_term_to_add_eV": {"r²SCAN+rVV10": -0.05}}], "rate_constants": {"about": "log₁₀ of rates in s⁻¹ over one saddle at one site, by harmonic transition-state theory. Each takes its method's energies, and r²SCAN+rVV10's quantum vibrations of the atoms that the zero-point terms cover, with those under 50 cm⁻¹ raised to that. The spread is that of the methods with dispersion. It isn't the whole error, since tunnelling, other paths, anharmonic motion and the other atoms' entropy are left out. None is given where a barrier is too low for the theory, or from a molecule that the method binds by under 3kT. They haven't been checked against measurements, and aren't rates of growth or etching.", "tables": [{"of": "From the surface before the step over the saddle. The products lie above this saddle, so the whole step can be far slower.", "rates": [{"celsius": 300, "log10_per_second": {"r²SCAN+rVV10": 0.2, "HSE06-D3(BJ)": -1.8, "rev-vdW-DF2": 0.8, "RPBE": 0.3}, "spread_in_decades": 2.6}, {"celsius": 400, "log10_per_second": {"r²SCAN+rVV10": 2.1, "HSE06-D3(BJ)": 0.4, "rev-vdW-DF2": 2.6, "RPBE": 2.2}, "spread_in_decades": 2.2}, {"celsius": 500, "log10_per_second": {"r²SCAN+rVV10": 3.5, "HSE06-D3(BJ)": 2.1, "rev-vdW-DF2": 3.9, "RPBE": 3.6}, "spread_in_decades": 1.8}]}, {"of": "Backwards from the path's end over the saddle. The molecule can desorb instead, so this doesn't rank gases by how readily they react.", "rates": [{"celsius": 300, "log10_per_second": {"r²SCAN+rVV10": 8.2, "HSE06-D3(BJ)": 7.4, "rev-vdW-DF2": 8.7, "RPBE": null}, "spread_in_decades": 1.3}, {"celsius": 400, "log10_per_second": {"r²SCAN+rVV10": 8.8, "HSE06-D3(BJ)": 8.2, "rev-vdW-DF2": 9.3, "RPBE": null}, "spread_in_decades": 1.1}, {"celsius": 500, "log10_per_second": {"r²SCAN+rVV10": 9.3, "HSE06-D3(BJ)": 8.8, "rev-vdW-DF2": 9.7, "RPBE": null}, "spread_in_decades": 0.9}]}]}, "states": {"about": "All of these are r²SCAN+rVV10's, unless a key names another method. An atom's number is its place in the cell, and a bonded neighbour is any atom within about 1.3 times the sum of the covalent radii, which at a saddle can be a mere contact. Energies count from the surface before the step, with any arriving gas far away. An imaginary wavenumber is from DFT's curvature along a direction that the optimiser's model gave, so its size is a lower limit. Stiff vibrations are the harmonic ones above 1300 cm⁻¹, of the atoms around the reacting bonds alone. Bader's charges are left out where their basins were doubtful, and on a slab with covalent bonds between like atoms, where their signs can mislead. Löwdin's are on another scale, and are too positive by the electrons that their orbitals miss, as their mean shows. A slab's gap and edges are those of the whole thin slab at its k-points, surface states and underside included, so they aren't the material's own. Those points omit Γ, so they can overstate even the slab's gap, and serve only to compare states. Where a molecule has no bound empty level, its LUMO is a state of its box. The dipole is the whole cell's, and is positive where its positive end is on top.", "in_order": [{"state": "the surface before the step", "is": "a minimum", "energy_eV": 0.0, "lengths_Å": {"H152–Ge15": 4.61, "C147–H152": 1.1, "Ge11–C147": 2.89, "Ge11–C146": 1.98}, "bonded_neighbours_Å": {"Ge11": "C146 1.98, Ge23 2.46, Ge27 2.46, Ge12 2.50", "Ge15": "Ge31 2.44, Ge27 2.44, Ge16 2.51", "C146": "H154 1.09, H155 1.09, C147 1.52, Ge11 1.98", "C147": "H153 1.10, H152 1.10, C148 1.52, C146 1.52", "H152": "C147 1.10"}, "loewdin_charges_e": {"Ge11": 0.3, "Ge15": 0.2, "C146": -0.47, "C147": -0.23, "H152": 0.16, "mean of all atoms": 0.03}, "gap_eV": {"r²SCAN+rVV10": 0.74, "HSE06-D3(BJ)": 1.1}, "band_edges_from_the_vacuum_eV": {"r²SCAN+rVV10": {"highest_filled": -5.02, "lowest_empty": -4.27}, "HSE06-D3(BJ)": {"highest_filled": -5.12, "lowest_empty": -4.02}}, "dipole_e_Å": 0.08}, {"state": "the path's start", "is": "a minimum", "energy_eV": 0.07, "lengths_Å": {"H152–Ge15": 3.62, "C147–H152": 1.1, "Ge11–C147": 2.97, "Ge11–C146": 1.98}}, {"state": "the saddle", "is": "a saddle", "energy_eV": 1.59, "lengths_Å": {"H152–Ge15": 1.62, "C147–H152": 1.95, "Ge11–C147": 3.13, "Ge11–C146": 2.2}, "angles_deg": {"C147–H152–Ge15": 147}, "imaginary_wavenumber_per_cm": 491, "bonded_neighbours_Å": {"Ge11": "C146 2.20, Ge27 2.42, Ge23 2.48, Ge12 2.51", "Ge15": "H152 1.62, Ge27 2.43, Ge31 2.49, Ge16 2.57", "C146": "H154 1.09, H155 1.09, C147 1.40, Ge11 2.20", "C147": "H153 1.08, C146 1.40, C148 1.48", "H152": "Ge15 1.62"}, "loewdin_charges_e": {"Ge11": 0.24, "Ge15": 0.07, "C146": -0.42, "C147": 0.03, "H152": -0.04, "mean of all atoms": 0.03}, "gap_eV": {"r²SCAN+rVV10": 0.71, "HSE06-D3(BJ)": 1.05}, "dipole_e_Å": 0.48}, {"state": "the path's end", "is": "a minimum", "energy_eV": 1.05, "lengths_Å": {"H152–Ge15": 1.55, "C147–H152": 3.32, "Ge11–C147": 2.58, "Ge11–C146": 2.38}, "bonded_neighbours_Å": {"Ge11": "C146 2.38, Ge23 2.47, Ge27 2.47, Ge12 2.52", "Ge15": "H152 1.55, Ge27 2.46, Ge31 2.46, Ge16 2.58", "C146": "H154 1.08, H155 1.09, C147 1.36, Ge11 2.38", "C147": "H153 1.09, C146 1.36, C148 1.48", "H152": "Ge15 1.55"}, "loewdin_charges_e": {"Ge11": 0.23, "Ge15": 0.05, "C146": -0.3, "C147": 0.0, "H152": -0.06, "mean of all atoms": 0.03}, "gap_eV": {"r²SCAN+rVV10": 0.7, "HSE06-D3(BJ)": 1.05}, "dipole_e_Å": 0.41}, {"state": "the surface after the step", "is": "a minimum", "lengths_Å": {"H152–Ge15": 1.55}, "stiff_vibrations_per_cm": [2023, 2038], "bonded_neighbours_Å": {"Ge11": "Ge23 2.42, Ge27 2.42, Ge12 2.51", "Ge15": "H152 1.55, Ge27 2.46, Ge31 2.47, Ge16 2.58", "H152": "Ge15 1.55"}, "loewdin_charges_e": {"Ge11": 0.22, "Ge15": 0.08, "H152": -0.03, "mean of all atoms": 0.03}, "gap_eV": {"r²SCAN+rVV10": 0.71, "HSE06-D3(BJ)": 1.05}, "band_edges_from_the_vacuum_eV": {"r²SCAN+rVV10": {"highest_filled": -5.11, "lowest_empty": -4.41}, "HSE06-D3(BJ)": {"highest_filled": -5.21, "lowest_empty": -4.16}}, "dipole_e_Å": -0.12}, {"state": "the leaving gas", "is": "a molecule of C₃H₆", "bonded_neighbours_Å": {"C146": "H154 1.08, H155 1.08, C147 1.33", "C147": "H153 1.09, C146 1.33, C148 1.49"}, "loewdin_charges_e": {"C146": -0.33, "C147": -0.09, "mean of all atoms": 0.04}, "homo_lumo_gap_eV": {"r²SCAN+rVV10": 6.02, "HSE06-D3(BJ)": 6.6}}]}, "structures": {"about": "Positions in Å of the reacting groups and the atoms that hold them, with the vacuum along +z. The slab is periodic in its plane, so two bonded atoms may be printed a cell apart. The minima and saddles are r²SCAN+rVV10's.", "the path's start": "Ge11 8.80 7.99 15.37; Ge12 11.30 8.00 15.30; Ge15 9.04 12.05 14.94; Ge16 11.44 12.00 15.73; Ge23 8.11 6.03 14.05; Ge27 8.10 9.97 14.07; Ge31 8.09 14.15 14.14; C146 7.93 7.90 17.14; C147 7.84 9.23 17.88; C148 9.20 9.83 18.22; H149 9.10 10.76 18.77; H150 9.79 9.13 18.82; H151 9.77 10.04 17.31; H152 7.26 9.94 17.28; H153 7.27 9.08 18.81; H154 6.93 7.49 16.96; H155 8.49 7.16 17.72", "the saddle": "Ge11 8.84 8.17 15.14; Ge12 11.35 8.04 15.26; Ge15 8.92 11.93 15.24; Ge16 11.43 11.96 15.77; Ge23 8.07 6.04 14.12; Ge27 8.14 10.10 13.85; Ge31 8.11 14.06 14.22; C146 7.99 8.49 17.14; C147 8.10 9.75 17.74; C148 9.30 10.14 18.52; H149 9.33 11.21 18.73; H150 9.29 9.60 19.48; H151 10.22 9.86 18.01; H152 8.23 11.29 16.55; H153 7.19 10.33 17.87; H154 6.98 8.13 16.96; H155 8.67 7.74 17.56", "the path's end": "Ge11 8.89 7.99 15.09; Ge12 11.40 8.00 15.25; Ge15 8.85 12.04 15.36; Ge16 11.39 11.99 15.80; Ge23 8.09 5.93 14.00; Ge27 8.11 10.10 14.05; Ge31 8.13 14.05 14.14; C146 7.95 7.41 17.20; C147 8.12 8.74 17.43; C148 9.28 9.34 18.13; H149 9.76 10.11 17.52; H150 8.91 9.86 19.02; H151 10.02 8.60 18.42; H152 8.09 11.98 16.72; H153 7.32 9.42 17.14; H154 7.01 7.02 16.84; H155 8.68 6.69 17.55"}, "run_times": ["relaxations with the learned potential PET-MAD and D3(BJ) (155 atoms): 49 s on 8 vCPUs (Intel Xeon).", "r²SCAN+rVV10 relaxation in our DFT code, with the learned potential PET-MAD choosing the steps, 9 runs (146 to 155 atoms): 153 to 3,032 s each on 16 vCPUs (AMD EPYC, Intel Xeon).", "r²SCAN+rVV10 single point in our DFT code, with a search for lower electronic states, 11 runs (146 to 155 atoms): 236 to 1,632 s each on 16 vCPUs (AMD EPYC, Intel Xeon, Intel Xeon 6975P-C).", "search for the step's paths with the learned potential PET-MAD and D3(BJ) (155 atoms): 2,346 s on 16 vCPUs (AMD EPYC).", "r²SCAN+rVV10 search for saddles and their ends in our DFT code, with the learned potential PET-MAD choosing the steps (155 atoms): 2,187 s on 16 vCPUs (AMD EPYC).", "search for the lowest product with the learned potential PET-MAD and D3(BJ) (155 atoms): 365 s on 16 vCPUs (AMD EPYC).", "r²SCAN+rVV10 relaxation of a molecule in our DFT code, with the learned potential PET-MAD choosing the steps (9 atoms): 20 s on 8 vCPUs (AMD EPYC).", "r²SCAN+rVV10 single point of a molecule in our DFT code, with a search for lower electronic states (9 atoms): 49 s on 8 vCPUs (AMD EPYC 9755).", "rev-vdW-DF2 single point in our DFT code, with a search for lower electronic states, 2 runs (146 to 155 atoms): 217 to 238 s each on 16 vCPUs (AMD EPYC).", "RPBE single point in our DFT code, with a search for lower electronic states, 2 runs (146 to 155 atoms): 201 to 212 s each on 16 vCPUs (AMD EPYC, Intel Xeon).", "HSE06-D3(BJ) single point in our DFT code, with a search for lower electronic states, 2 runs (146 to 155 atoms): 43 to 48 s each on one H100.", "rev-vdW-DF2 single point of a molecule in our DFT code, with a search for lower electronic states (9 atoms): 22 s on 8 vCPUs (AMD EPYC).", "RPBE single point of a molecule in our DFT code, with a search for lower electronic states (9 atoms): 12 s on 8 vCPUs (AMD EPYC).", "HSE06-D3(BJ) single point of a molecule in our DFT code, with a search for lower electronic states (9 atoms): 62 s on 8 vCPUs (Intel Xeon).", "rev-vdW-DF2 single points on 3 structures in our DFT code, with a search for lower electronic states (155 atoms): 604 s on 16 vCPUs (AMD EPYC).", "RPBE single points on 3 structures in our DFT code, with a search for lower electronic states (155 atoms): 722 s on 16 vCPUs (Intel Xeon).", "HSE06-D3(BJ) single points on 3 structures in our DFT code, with a search for lower electronic states (155 atoms): 120 s on one H100.", "r²SCAN+rVV10 force constants by finite differences in our DFT code, 4 runs (146 to 155 atoms): 3,104 to 7,399 s each on 16 vCPUs (AMD EPYC, Intel Xeon).", "r²SCAN+rVV10 force constants by finite differences in our DFT code (9 atoms): 273 s on 8 vCPUs (Intel Xeon)."]}